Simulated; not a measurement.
{"formula": "Sc5As2S", "space_group": "Pnma", "property": "magnetic ground state among collinear orders", "method": {"name": "r²SCAN", "program": "dft", "known_error": "On metals with no moment on V to Ni or in an f shell in our tests, it told rightly whether a magnet has a net moment or is an antiferromagnet in 4 of 7, gave moments to 7 of 18 that have no magnetic order, and made weak magnets' moments several times too large. Its competing phases and elements may have used any of our builds. Put on one zero, their energies agreed within 0.13 meV per atom in nine of ten, but about one magnetic run in fifty ended in another state."}, "structure": {"cell": {"a": 10.718, "b": 7.924, "c": 7.133}, "sites": [["Sc", "4c", 0.0006, 0.25, 0.0302], ["Sc", "4c", 0.212, 0.25, 0.3503], ["Sc", "4c", 0.2962, 0.25, 0.8621], ["Sc", "8d", 0.0688, 0.0472, 0.6899], ["As", "8d", 0.1725, 0.5077, 0.0719], ["S", "4c", 0.4878, 0.25, 0.0693]], "relaxed_in": "r²SCAN", "starting_structure": "a calculated one from the Alexandria database"}, "values": {"magnetic_order": "none", "kind_of_order_is_decided_in_this_method": true, "net_moment_μB_per_formula_unit": 0.0}, "ground_state": {"method": "r²SCAN", "program": "dft", "energy_above_hull_meV_per_atom": 8}, "notes_on_the_results": {"notes": ["No lower state came from starting with parallel or opposed spins. The first, coarse run had moments, which died in the relaxation."]}}